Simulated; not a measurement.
{"formula": "Sc5ZrAl6", "space_group": "Immm", "property": "Bader charges", "method": {"name": "r²SCAN, with Bader's analysis of the density", "program": "our DFT code", "known_error": "In our tests on over 100 crystals, our DFT code's and VASP's mean charges of an element differed by 0.01 e in the median, and by about 0.3 e at most, in perchlorates, where our DFT code's match a calculation with all the electrons."}, "notes": ["Sites are numbered by element in the order of the structure's list, and are given only where an element's atoms differ by 0.05 e or more.", "A Bader charge is not an oxidation state: in a salt it's usually smaller, and in an alloy it also counts how the atoms share the space.", "Our own script averages the atoms' charges, and gives any maximum of the density on a bond between two like atoms of a non-metal or metalloid to those atoms.", "Electrons between the atoms, as in an electride, count as an atom's unless the density has a maximum there."], "structure": {"cell": {"a": 4.759, "b": 6.768, "c": 14.241}, "sites": [["Sc", "2a", 0, 0, 0], ["Sc", "4i", 0, 0, 0.3361], ["Sc", "4j", 0.5, 0, 0.1691], ["Zr", "2d", 0.5, 0, 0.5], ["Al", "4h", 0, 0.2543, 0.5], ["Al", "8l", 0, 0.2471, 0.167]], "relaxed_in": "r²SCAN", "starting_structure": "a calculated one from the Alexandria database"}, "values": {"mean_charges_e": {"Sc": 1.28, "Zr": 0.7, "Al": -1.18}, "charges_of_unlike_sites_e": {"Al1": -1.14, "Al2": -1.2}, "mean_basin_volumes_Å3": {"Sc": 12.5, "Zr": 19.0, "Al": 24.6}}, "ground_state": {"method": "r²SCAN", "program": "our DFT code", "energy_above_hull_meV_per_atom": 39, "magnetic_order": "none"}, "run_times": {"this_property": ["Our DFT code, r²SCAN single point with Bader charges (12 atoms, 432 k-points): 10 s on 16 vCPUs (AMD EPYC)."]}}